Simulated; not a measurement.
{"formula": "Na2VBr4", "space_group": "Cmmm", "property": "relaxed structure and formation energy", "method": {"name": "r²SCAN+U+rVV10 (U = 1 eV on V)", "program": "dft", "known_error": "On oxides and halides with a U in our tests, it missed measured formation enthalpies by 0.03 eV per atom and volumes by 2% on average. Its competing phases and elements may have used any of our builds. Put on one zero, their energies agreed within 0.13 meV per atom in nine of ten, but about one magnetic run in fifty ended in another state."}, "notes": ["A learned potential took the relaxation's first steps, and DFT finished it. No distortion of lower symmetry was looked for, except any that an order of spins or orbitals brings, so the crystal may be unstable against one.", "The hull is built from a list of measured and predicted phases of these elements, in the same method. Most of those were relaxed by a learned potential and then loosely by DFT, which in a few left the potential's cell as it was.", "The energies of the metals with a U, and of O₂, F₂ and Cl₂, each have a shift that is fitted to measured formation enthalpies.", "A label such as Br1 counts that element's sites, in the structure's order.", "The formation energy is relative to bcc Na, V's fitted energy and solid Br₂.", "Our list of phases has no other structure of this formula, so none was compared.", "In our tests on five chlorides and bromides, the gap in r²SCAN with a U was up to 1.5 eV too narrow.", "r²SCAN+U+rVV10 can choose the wrong magnetic order, or give one to a crystal that really has none."], "caution": "Some of these results are doubtful; see the notes after them.", "values": {"formation_energy_eV_per_atom": -1.528, "energy_above_hull_meV_per_atom": 18, "band_gap_eV": 2.92, "gap_is_direct": true, "least_direct_gap_eV": 2.92, "density_g_per_cm3": 3.61, "volume_Å3_per_atom": 27.38, "magnetic_order": "ferromagnetic", "kind_of_order_is_decided_in_this_method": false, "net_moment_μB_per_formula_unit": 3.0, "dimensions_of_bonding": 3, "is_polar": false, "nearest_neighbours_Å": {"V–Br": 2.67, "Na–Br": 2.89}, "neighbours": {"Na": "6 Br (4 at 2.89 and 2 at 2.90 Å) [NaBr₆ octahedron, angles 82 to 98°]", "V": "6 Br (2 at 2.67 and 4 at 2.69 Å) [VBr₆ octahedron, angles 85 to 95°]", "Br1": "2 V at 2.69 Å and 2 Na at 2.90 Å", "Br2": "1 V at 2.67 Å and 4 Na at 2.89 Å"}, "shortest_distances_of_other_pairs_Å": {"Na–Na": 3.96, "V–V": 3.96}, "lowest_mixture_of_other_formulas": [{"formula": "NaBr", "space_group": "Fm-3m", "share_of_atoms": 0.571, "formation_energy_eV_per_atom": -1.8, "structure_is_from": "the Materials Project"}, {"formula": "VBr2", "space_group": "P-3m1", "share_of_atoms": 0.429, "formation_energy_eV_per_atom": -1.209, "structure_is_from": "the Materials Project"}], "energy_above_that_mixture_meV_per_atom": 18}, "structure": {"cell": {"a": 8.36, "b": 11.569, "c": 3.963}, "sites": [["Na", "4e", 0.25, 0.25, 0], ["V", "2c", 0.5, 0, 0.5], ["Br", "4g", 0.2819, 0, 0], ["Br", "4j", 0, 0.2688, 0.5]], "relaxed_in": "r²SCAN+U+rVV10 (U = 1 eV on V)", "before_relaxation": {"source": "a calculated one, made by putting other elements into a structure from the Materials Project or the Crystallography Open Database and relaxing it with the learned potential PET-OMat", "space_group": "Cmmm", "cell": {"a": 8.625, "b": 11.933, "c": 4.008}, "sites": [["Na", "4e", 0.25, 0.25, 0], ["V", "2c", 0.5, 0, 0.5], ["Br", "4g", 0.2926, 0, 0], ["Br", "4j", 0, 0.2766, 0.5]]}}, "notes_on_the_results": {"notes": ["Another state ties with parallel spins, which are shown by convention.", "Through its 6 Br, Na shares edges with 4 Na and 4 V, and corners with 6 Na (Na–Br–Na 169 to 171°). Through its 6 Br, V shares edges with 8 Na and 2 V.", "The magnetic order is undecided, since the lowest states are too close to rank with confidence.", "The gap depends on the order: in r²SCAN+U+rVV10 and on the same k-points, another state, with opposed spins and no net moment, has a gap that is 0.20 eV wider.", "Occupations of the d shells' natural orbitals, out of 1 for each spin, with U = 1 eV on V: V, majority 0.99 × 3, 0.17, 0.16 and minority 0.12 × 2, 0.03 × 3.", "The band gap is direct, at the zone-boundary point k = (0, 1, 0). Both edges of the gap belong to the majority spin. Here k is in the reciprocal axes of the conventional cell."]}, "run_times": {"relaxation_and_ground_state": ["r²SCAN+U+rVV10 single point, 5 runs (spin-polarised): from 8 s (14 atoms, 24 k-points, light settings) to 23 s (14 atoms, 112 k-points) on 4 vCPUs (Intel Xeon), summing to 79 s.", "r²SCAN+U+rVV10 relaxation (7 atoms, 54 k-points, spin-polarised, 6 steps): 21 s on 4 vCPUs (Intel Xeon Platinum 8488C).", "r²SCAN+U+rVV10 single point, 7 runs (light settings): from 3 s (7 atoms, 54 k-points) to 7 s (14 atoms, 32 k-points, spin-polarised) on 4 vCPUs (AMD EPYC), summing to 37 s.", "r²SCAN+U+rVV10 single point, 4 runs (spin-polarised, light settings): from 6 s (14 atoms, 32 k-points) to 17 s (28 atoms, 24 k-points) on 16 vCPUs (Intel Xeon), summing to 52 s.", "r²SCAN+U+rVV10 single point with band energies (7 atoms, 224 k-points, bands at 72 k-points, spin-polarised): 49 s on 4 vCPUs (Intel Xeon Platinum 8259CL).", "r²SCAN+U+rVV10 single point with band energies (7 atoms, 224 k-points, bands at 4 k-points, spin-polarised): 5 s on 16 vCPUs (AMD EPYC).", "Together these used 28 vCPU-minutes."]}}